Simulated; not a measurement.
{"formula": "BaSr2MgBr8", "space_group": "P2/m", "property": "effective masses", "method": {"name": "r²SCAN+rVV10 without spin–orbit coupling or phonons, as the bare bands' conductivity masses, averaged over each edge's carriers at 300 K", "program": "The DFT code and BoltzTraP2 26.3.1", "known_error": "We have no test on bands as narrow as its holes', whose masses depend strongly on the functional, and whose real carriers often hop as small polarons, while in our tests the electrons' masses of 12 semiconductors were 8% off HSE06's."}, "notes": ["A carrier's mass is the harmonic mean over directions.", "The distance to the next band is the least at one k-point, among the states within 0.1 eV of the edge.", "The remaining notes are on the crystal's structure and ground state.", "The gap of a halide in r²SCAN+rVV10 is typically 25 to 35% too narrow, by our tests."], "structure": {"cell": {"a": 6.731, "b": 9.086, "c": 6.907, "beta": 90.28}, "sites": [["Ba", "1a", 0, 0, 0], ["Sr", "2l", 0.5, 0.2653, 0.5], ["Mg", "1b", 0, 0.5, 0], ["Br", "2m", 0.2563, 0, 0.6202], ["Br", "2n", 0.2315, 0.5, 0.6727], ["Br", "4o", 0.2358, 0.2878, 0.143]], "relaxed_in": "r²SCAN+rVV10", "starting_structure": "a calculated one from the Alexandria database"}, "values": {"electron_mass_mₑ": 0.45, "electron_masses_by_direction_mₑ": {"along b": 0.41, "along a": 0.47, "along c": 0.5}, "electron_density_of_states_mass_mₑ": 0.44, "effective_density_of_conduction_states_at_300_K_per_cm3": 7.3e+18, "conduction_bottom_at": "Γ", "distance_to_the_next_conduction_band_eV": 0.77, "hole_mass_mₑ": 6.5, "hole_masses_by_direction_mₑ": {"at 21° from [101]": 3.0, "at 23° from [10−1]": 13, "along b": 18}, "hole_density_of_states_mass_mₑ": 7.1, "effective_density_of_valence_states_at_300_K_per_cm3": 4.8e+20, "valence_top_at": "Γ", "distance_to_the_next_valence_band_eV": 0.06}, "ground_state": {"method": "r²SCAN+rVV10", "program": "dft", "energy_above_hull_meV_per_atom": 92, "magnetic_order": "none"}, "run_times": {"this_property": ["r²SCAN+rVV10 single point with band energies, 5 runs (12 atoms, 24 k-points): from 11 s (bands at 48 k-points) to 37 s (bands at 320 k-points) on 16 vCPUs (Intel Xeon), summing to 1.8 min.", "BoltzTraP2, band interpolation and Boltzmann transport (12 atoms, 7 bands, 456 irreducible k-points): 5 s on 4 vCPUs (AMD EPYC).", "Together these used 30 vCPU-minutes."]}}